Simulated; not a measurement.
{"formula": "Fe2Rh2Pt5", "space_group": "Fmmm", "property": "magnetic moments under pressure", "method": {"name": "r²SCAN, from cells of slightly less and more volume with the shape and atoms relaxed, at 0 K", "program": "dft", "known_error": "In our tests of r²SCAN on three strongly magnetic metals, the net moment's fall with pressure was within 12% of the measured one in two of them, but three times too small in YFe₂, and in 29 crystals whose d ln m/d ln V was 1 or more, another meta-GGA found no magnetic order in half, and typically differed by a factor of two in the rest."}, "notes": ["The values leave out spin–orbit coupling.", "The remaining notes are on the crystal's structure and ground state.", "r²SCAN puts the magnetic metals Cr, Fe and Co too low in energy beside many of their compounds, so one that has been made can seem unstable, most of all where that element is among its competing phases.", "r²SCAN can give a metal moments that are too large, or that the real one lacks, and can choose the wrong order."], "structure": {"cell": {"a": 3.904, "b": 11.352, "c": 11.727}, "sites": [["Fe", "8i", 0, 0, 0.341], ["Rh", "8h", 0, 0.3337, 0], ["Pt", "4a", 0, 0, 0], ["Pt", "16m", 0, 0.159, 0.1687]], "relaxed_in": "r²SCAN", "starting_structure": "a calculated one from the Alexandria database"}, "values": {"log_moment_slope_with_log_volume": 0.69, "hydrostatic_bulk_modulus_GPa": 243}, "ground_state": {"method": "r²SCAN", "program": "dft", "energy_above_hull_meV_per_atom": 27, "magnetic_order": "ferromagnetic"}, "notes_on_the_results": {"notes": ["With 2% less and more volume (steps of 0.02 in ln V), and the shape and atoms relaxed, in the same magnetic order, the pressure changes by +5.13 and −4.61 GPa, which is a bulk modulus of 243 GPa. Each 1% of volume changes a by 0.34%, b by 0.31% and c by 0.35%.", "The integral of the spin density's size, which is 1.19 μB per atom, changes by −1.36% when squeezed and by +1.41% when stretched, so d ln m/d ln V is 0.69. The net moment changes by −0.120 and +0.125 μB per formula unit."]}, "run_times": {"this_property": ["r²SCAN relaxation in a fixed cell, 6 runs (9 atoms, 648 k-points, spin-polarised): from 26 s (2 steps) to 52 s (3 steps) on 16 vCPUs, summing to 4.5 min."]}}